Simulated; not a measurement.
{"formula": "TaWO5", "space_group": "C2/c", "property": "lattice thermal conductivity", "of": {"temperature_K": 300}, "method": {"name": "harmonic phonons by finite displacements in r²SCAN+U", "program": "Our DFT code for the forces and phonopy 4.13 for the interpolation, with our own scripts for the force constants and sums", "known_error": "In our tests of r²SCAN, 11 of 136 crystals with a measured structure had an imaginary mode, and in 7 crystals whose lowest mode was at 20i to 73i cm⁻¹, VASP's lay within 9 cm⁻¹ of it."}, "notes": ["The values leave out spin–orbit coupling.", "The remaining notes are on the crystal's structure and ground state.", "The gap in r²SCAN+U may be too narrow, but a U on Mo or W can also open a gap in a crystal that is really a metal.", "The magnetic orders were compared without spin–orbit coupling, which is strong on W, and can change which is lowest.", "r²SCAN+U can choose the wrong magnetic order, or give one to a crystal that really has none.", "A U can give moments to a compound with one d electron that really has none, as it does the metal SrVO₃, and VO₂, whose ions really pair."], "caution": "Some of these results are doubtful; see the notes after them.", "structure": {"cell": {"a": 8.41, "b": 6.267, "c": 7.117, "beta": 114.77}, "sites": [["Ta", "4e", 0, 0.4714, 0.25], ["W", "4a", 0, 0, 0], ["O", "4e", 0, 0.1437, 0.25], ["O", "8f", 0.0148, 0.3159, 0.9545], ["O", "8f", 0.244, 0.0287, 0.6309]], "relaxed_in": "r²SCAN+U (U = 3 eV on W)", "starting_structure": "a calculated one from the Alexandria database"}, "values": {"conductivity_W_per_m_K": null}, "ground_state": {"method": "r²SCAN+U", "program": "our DFT code", "energy_above_hull_meV_per_atom": 29, "magnetic_order": "antiferromagnetic"}, "notes_on_the_results": {"notes": ["No conductivity was calculated, since the Boltzmann equation needs every phonon to be real.", "There are imaginary modes at 3 of the 6 wavevectors that were calculated. The lowest calculated mode is 79i cm⁻¹ at Γ. It has 79% of its kinetic energy on O and 17% on Ta. O moves furthest. So the crystal would distort at 0 K, unless zero-point motion prevents it. Heat can make such a structure stable, which harmonic phonons can't show."]}, "run_times": {"this_property": ["Our DFT code, r²SCAN+U single point, 108 runs (spin-polarised): from 28 s (28 atoms, 72 k-points) to 2.9 min (56 atoms, 36 k-points) on 16 vCPUs (AMD EPYC), summing to 2.8 h.", "Our DFT code, PBEsol+U single point, 2 runs (28 atoms, 30 k-points, spin-polarised): 15 to 23 s each on 4 vCPUs (AMD EPYC).", "Our DFT code, PBEsol+U single point (28 atoms, 120 k-points, spin-polarised): 21 s on 16 vCPUs (AMD EPYC).", "Our DFT code, PBEsol+U search for the lowest filling of the orbitals (28 atoms, 8 k-points, spin-polarised, light settings): 68 s on 4 vCPUs (AMD EPYC).", "Our DFT code, PBEsol+U relaxation (28 atoms, 30 k-points, spin-polarised, 7 steps): 17 s on 16 vCPUs (AMD EPYC).", "Our DFT code, PBEsol+U single point with band energies, 2 runs (28 atoms, 120 k-points, spin-polarised): 22 s (bands at 37 k-points) and 32 s (bands at 75 k-points) on 16 vCPUs (AMD EPYC).", "Our DFT code, PBEsol+U DFPT permittivity and Born charges with their ground state (28 atoms, 48 k-points, 256-point k-mesh for the field's response in a reduced basis, spin-polarised): 8.4 min on 16 vCPUs (AMD EPYC).", "phonopy, phonon spectrum and thermal properties from given force constants (14 atoms): 14 s on 4 vCPUs (Intel Xeon).", "phonopy, phonon density of states from given force constants (14 atoms): 5 s on 4 vCPUs (Intel Xeon).", "Together these used 47 vCPU-hours."]}}